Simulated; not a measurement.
{"formula": "Rb3Ta2AsS11", "space_group": "Cc", "property": "the gap in a hybrid whose exact exchange follows the crystal's screening at every distance", "method": {"name": "a range-separated dielectric-dependent hybrid, starting from the crystal as relaxed in r²SCAN+rVV10", "program": "dft", "run_in": "DD-RSH-CAM with spin–orbit coupling", "in_general": "DD-RSH-CAM (Chen et al., 2018, Phys. Rev. Materials 2, 073803) has full exact exchange at short range, and at long range a share 1/ε∞, by r²SCAN. Elements beyond Ni bring spin–orbit coupling, except beside some lanthanides. Zero-point motion is omitted. On 37 semiconductors without O or Cu, at measured cells, its mean error was 0.16 eV, and plain HSE06's 0.22. Many oxides' gaps are 0.5 to 1 eV too wide. The DFT code gives the permittivity, the screening and the levels. Our own scripts fit the range, and find the band edges, taking levels between the k-mesh's points from a like hybrid of shorter range.", "caveats": ["Where a band edge is made of d levels whose shell isn't full, DD-RSH-CAM's gap can be far too wide: by 1 to 3 eV in the monoxides from MnO to NiO (Liu et al., 2020, J. Phys.: Condens. Matter 32, 015502). In our tests it is 0.7 eV too wide in TiO₂, whose shell is empty, and in LiCoO₂, whose cobalt has no moment, it is 6.5 eV where HSE06 gives 4.2."]}, "notes": ["Where a band edge is made of d levels whose shell isn't full, DD-RSH-CAM's gap can be far too wide: by 1 to 3 eV in the monoxides from MnO to NiO (Liu et al., 2020, J. Phys.: Condens. Matter 32, 015502). In our tests it is 0.7 eV too wide in TiO₂, whose shell is empty, and in LiCoO₂, whose cobalt has no moment, it is 6.5 eV where HSE06 gives 4.2."], "values": {"band_gap_by_DD-RSH-CAM_in_eV": 3.44, "excess_of_the_least_direct_gap_over_the_band_gap_by_DD-RSH-CAM_in_eV": 0.08, "electronic_permittivity_by_r²SCAN": 4.89, "inverse_range_of_the_screening_in_Å⁻¹": 1.23}, "structure": {"cell": {"a": 14.492, "b": 12.793, "c": 9.602, "beta": 99.45}, "sites": [["Rb", "4a", 0, 0.0655, 0], ["Rb", "4a", 0.1175, 0.4188, 0.7573], ["Rb", "4a", 0.2478, 0.0782, 0.6701], ["Ta", "4a", 0.1998, 0.2303, 0.2773], ["Ta", "4a", 0.3851, 0.2928, 0.091], ["As", "4a", 0.4656, 0.1568, 0.8296], ["S", "4a", 0.0317, 0.1672, 0.681], ["S", "4a", 0.0959, 0.3047, 0.074], ["S", "4a", 0.1177, 0.3424, 0.4293], ["S", "4a", 0.1328, 0.0826, 0.3308], ["S", "4a", 0.202, 0.2085, 0.0217], ["S", "4a", 0.2986, 0.4566, 0.0359], ["S", "4a", 0.3052, 0.4057, 0.2415], ["S", "4a", 0.332, 0.2509, 0.473], ["S", "4a", 0.3658, 0.1673, 0.3024], ["S", "4a", 0.3997, 0.3151, 0.8379], ["S", "4a", 0.4012, 0.1032, 0.0196]], "relaxed_in": "r²SCAN+rVV10", "starting_structure": "a measured one from the Crystallography Open Database"}, "notes_on_the_results": {"notes": ["The DFT code calculated the crystal as relaxed in r²SCAN+rVV10, with no atom moved, and made its orbitals self-consistent in the dielectric-dependent hybrid DD-RSH-CAM. Here its share of exact exchange falls from 100% at short range to 20.4% at long range, and the rest is PBE's. The share is half way down when two electrons are 0.39 Å apart.", "The share at long range is the inverse of the electronic permittivity, which by perturbation theory in r²SCAN is 4.89, the mean of the principal values 4.19, 4.34 and 6.15.", "The inverse range, μ = 1.23 Å⁻¹, is fitted to the screening, as calculated at 1974 wavevectors in the random-phase approximation on r²SCAN's bands.", "Band gap in DD-RSH-CAM, with spin–orbit coupling: 3.44 eV, indirect, from Γ to a point near k = (0.85, 0, −0.58). The least direct gap is 3.52 eV, at a point near k = (0.71, 0.02, 0.39). Without the coupling the band gap is 3.46 eV. The change that the coupling makes was found on a coarser k-mesh. Here k is in the reciprocal axes of the conventional cell."]}, "run_times": {"this_calculation": ["r²SCAN DFPT permittivity and Born charges with their ground state (34 atoms, 24 k-points, further k-points of its own for the field's response): 66 s on 16 vCPUs (AMD EPYC).", "RPA@r²SCAN dielectric matrix at one q-point with its ground state (34 atoms, 1 k-point, 3,663 empty bands, 100 eV screening cutoff): 4.6 min on 16 vCPUs (AMD EPYC).", "DD-RSH-CAM single point, 2 runs (34 atoms): 2.5 min (12 k-points) and 3.4 min (9 k-points) on 32 vCPUs (AMD EPYC).", "DD-RSH-CAM's screened stand-in single point with band energies, 2 runs (34 atoms): 5.1 min (12 k-points, bands at 5 k-points) and 6.5 min (9 k-points, bands at 7 k-points) on 32 vCPUs (AMD EPYC).", "r²SCAN+SOC single point with band energies (34 atoms, 8 k-points, with a search for the band edges over many further k-points): 41 s on 16 vCPUs (AMD EPYC).", "DD-RSH-CAM+SOC single point (34 atoms, 9 k-points): 18 min on 32 vCPUs (AMD EPYC).", "DD-RSH-CAM's screened stand-in+SOC single point with band energies (34 atoms, 9 k-points, bands at 2 k-points): 79 min on 8 vCPUs (AMD EPYC).", "Together these used 31 vCPU-hours."]}}